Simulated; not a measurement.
{"formula": "BaMg2Ga6", "space_group": "Immm", "property": "relaxed structure and formation energy", "method": {"name": "r²SCAN", "program": "dft", "known_error": "On alloys and other crystals with few anions or none in our tests, it missed measured formation enthalpies by 0.05 eV per atom and volumes by 1.5% on average. Its competing phases and elements may have used any of our builds. Put on one zero, their energies agreed within 0.13 meV per atom in nine of ten, but about one magnetic run in fifty ended in another state."}, "notes": ["A learned potential took the relaxation's first steps, and DFT finished it. No distortion of lower symmetry was looked for, except any that an order of spins or orbitals brings, so the crystal may be unstable against one.", "The hull is built from a list of measured and predicted phases of these elements, in the same method. Most of those were relaxed by a learned potential and then loosely by DFT, which in a few left the potential's cell as it was.", "The states at the Fermi level are averaged over about 0.1 eV.", "A label such as Ga1 counts that element's sites, in the structure's order.", "The formation energy is relative to bcc Ba, hcp Mg and α-Ga.", "Our list of phases has no other structure of this formula, so none was compared."], "values": {"formation_energy_eV_per_atom": -0.307, "energy_above_hull_meV_per_atom": 53, "cohesive_energy_eV_per_atom": 2.81, "band_gap_eV": 0.0, "states_at_fermi_level_per_eV_per_atom": 0.28, "unenhanced_sommerfeld_coefficient_mJ_per_K2_per_mol_of_atoms": 0.66, "density_g_per_cm3": 5.06, "volume_Å3_per_atom": 22.02, "magnetic_order": "none", "dimensions_of_bonding": 3, "is_polar": false, "nearest_neighbours_Å": {"Ga–Ga": 2.5, "Mg–Ga": 2.7, "Ba–Ga": 3.37}, "neighbours": {"Ba": "12 Ga (4 at 3.37 and 8 at 3.56 Å)", "Mg": "10 Ga (2 at 2.70, 4 at 2.91 and 4 at 3.22 Å) and 1 Mg at 2.96 Å", "Ga1": "3 Ga (1 at 2.50 and 2 at 2.53 Å), 4 Mg at 2.91 Å and 2 Ba at 3.37 Å", "Ga2": "4 Ga (1 at 2.53, 2 at 2.61 and 1 at 3.20 Å), 3 Mg (1 at 2.70 and 2 at 3.22 Å) and 2 Ba at 3.56 Å"}, "lowest_mixture_of_other_formulas": [{"formula": "BaGa4", "space_group": "I4/mmm", "share_of_atoms": 0.556, "formation_energy_eV_per_atom": -0.509, "structure_is_from": "the Materials Project"}, {"formula": "MgGa", "space_group": "Cmcm", "share_of_atoms": 0.444, "formation_energy_eV_per_atom": -0.173, "structure_is_by_analogy": true}], "energy_above_that_mixture_meV_per_atom": 53}, "structure": {"cell": {"a": 4.333, "b": 7.648, "c": 11.961}, "sites": [["Ba", "2a", 0, 0, 0], ["Mg", "4j", 0.5, 0, 0.3764], ["Ga", "4h", 0, 0.1633, 0.5], ["Ga", "8l", 0, 0.2908, 0.3051]], "relaxed_in": "r²SCAN", "before_relaxation": {"source": "a calculated one from the Alexandria database", "space_group": "Immm", "cell": {"a": 4.36, "b": 7.637, "c": 12.255}, "sites": [["Ba", "2a", 0, 0, 0], ["Mg", "4j", 0.5, 0, 0.3788], ["Ga", "4h", 0, 0.166, 0.5], ["Ga", "8l", 0, 0.2979, 0.3056]]}}, "notes_on_the_results": {"notes": ["No moments survive from a start with parallel spins.", "Its electrons could fill whole bands, but these overlap the next by at least 1.49 eV."]}, "run_times": {"relaxation_and_ground_state": ["The learned potential PET-MAD, first guess at the structure, which DFT may not use (9 atoms): 8 s on 4 vCPUs (AMD EPYC).", "r²SCAN single point, 4 runs (9 atoms): from 8 s (192 k-points, light settings) to 29 s (540 k-points) on 4 vCPUs (AMD EPYC), summing to 73 s.", "r²SCAN relaxation, 2 runs (9 atoms): 10 s (189 k-points, 6 steps) and 15 s (540 k-points, 5 steps) on 16 vCPUs (AMD EPYC).", "r²SCAN single point with band energies (9 atoms, 288 k-points, bands at 193 k-points): 13 s on 16 vCPUs (AMD EPYC).", "Together these used 16 vCPU-minutes."]}}